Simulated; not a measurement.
{"formula": "BeAlSiO4(OH)", "space_group": "P2_1/c", "property": "formation and cohesive energy", "units": {"formation energy": "eV per atom", "cohesive energy": "eV per atom"}, "notes": ["The measured volume is a single paper's, mostly at room temperature, and other papers' can differ from it by 1 or 2%.", "These energies are for 0 K, without zero-point motion, and without spin–orbit coupling unless their method names it.", "The starting structure is a measured one from the Crystallography Open Database, with 36 atoms in the primitive cell.", "A method without structure_from relaxed the crystal itself. Its time sums all of its runs on this crystal, with any search of magnetic orders. A method with structure_from starts from that ground state, whose runs its time leaves out, and so does one with relaxed_again_from, which then relaxes the crystal by its own method. Runs on elements and free atoms, which many crystals share, are mostly left out too. Machines differ, so like runs' times can differ severalfold. K-points are counted before symmetry."], "calculated": {"the local density approximation": [{"method": "LDA", "program": "our DFT code", "notes": ["Its PAW files were made for PBE, and in tests two programs' LDA formation energies typically differed by 0.01 eV per atom, and by 0.02 in oxides."], "values": {"formation energy": -2.918}, "volume_above_measured_percent": -2.7, "vCPU_hours": 0.29, "longest_run": "Our DFT code, LDA single point (36 atoms, 30 k-points, spin-polarised): 28 s on 4 vCPUs (Intel Xeon)"}], "GGAs": [{"method": "BLYP", "program": "our DFT code", "values": {"formation energy": -2.665}, "volume_above_measured_percent": 5.1, "vCPU_hours": 0.35, "longest_run": "Our DFT code, BLYP single point (36 atoms, 30 k-points, spin-polarised): 29 s on 4 vCPUs (Intel Xeon)"}, {"method": "PBE", "program": "our DFT code", "values": {"formation energy": -2.544}, "volume_above_measured_percent": 3.1, "vCPU_hours": 0.23, "longest_run": "Our DFT code, PBE single point (36 atoms, 30 k-points, spin-polarised): 29 s on 4 vCPUs (Intel Xeon)"}, {"method": "PBEsol", "program": "our DFT code", "values": {"formation energy": -2.639}, "volume_above_measured_percent": 0.4, "vCPU_hours": 0.25, "longest_run": "Our DFT code, PBEsol single point (36 atoms, 30 k-points, spin-polarised): 28 s on 4 vCPUs (Intel Xeon)"}, {"method": "revPBE", "program": "our DFT code", "values": {"formation energy": -2.389}, "volume_above_measured_percent": 5.3, "vCPU_hours": 0.3, "longest_run": "Our DFT code, revPBE single point (36 atoms, 30 k-points, spin-polarised): 29 s on 4 vCPUs (Intel Xeon)"}, {"method": "RPBE", "program": "our DFT code", "values": {"formation energy": -2.375}, "volume_above_measured_percent": 6.0, "vCPU_hours": 0.27, "longest_run": "Our DFT code, RPBE single point (36 atoms, 30 k-points, spin-polarised): 30 s on 4 vCPUs (Intel Xeon)"}], "GGAs with dispersion forces": [{"method": "BEEF-vdW", "program": "VASP 6.6.1", "values": {"formation energy": -2.554}, "volume_above_measured_percent": 3.6}, {"method": "optB86b-vdW", "program": "VASP 6.6.1", "values": {"formation energy": -2.71}, "volume_above_measured_percent": 1.4}, {"method": "optB88-vdW", "program": "VASP 6.6.1", "values": {"formation energy": -2.787}, "volume_above_measured_percent": 1.8}, {"method": "PBE+D3", "program": "our DFT code", "values": {"formation energy": -2.595}, "volume_above_measured_percent": 0.9, "vCPU_hours": 0.3, "longest_run": "Our DFT code, PBE+D3 single point (36 atoms, 30 k-points, spin-polarised): 29 s on 4 vCPUs (Intel Xeon)"}, {"method": "rev-vdW-DF2", "program": "VASP 6.6.1", "values": {"formation energy": -2.703}, "volume_above_measured_percent": 1.5}, {"method": "revPBE+D3", "program": "our DFT code", "values": {"formation energy": -2.49}, "volume_above_measured_percent": 0.6, "vCPU_hours": 0.27, "longest_run": "Our DFT code, revPBE+D3 single point (36 atoms, 30 k-points, spin-polarised): 29 s on 4 vCPUs (Intel Xeon)"}, {"method": "rVV10", "program": "VASP 6.6.1", "values": {"formation energy": -2.701}, "volume_above_measured_percent": 3.1}, {"method": "vdW-DF-cx", "program": "VASP 6.6.1", "values": {"formation energy": -2.661}, "volume_above_measured_percent": 1.2}, {"method": "vdW-DF2", "program": "VASP 6.6.1", "values": {"formation energy": -2.789}, "volume_above_measured_percent": 5.6}, {"method": "vdW-DF3-opt2", "program": "VASP 6.6.1", "values": {"formation energy": -2.738}, "volume_above_measured_percent": 1.1}], "meta-GGAs": [{"method": "LAK", "program": "VASP 6.6.1", "values": {"formation energy": -2.775}, "volume_above_measured_percent": 0.6}, {"method": "MS2", "program": "VASP 6.6.1", "values": {"formation energy": -2.636}, "volume_above_measured_percent": -0.3}, {"method": "revTPSS", "program": "VASP 6.6.1", "notes": ["In our tests this functional took one or more elements, which it isn't run on, to energies that seem too low by over 0.1 eV per atom. A compound could do the same."], "values": {"formation energy": -2.576}, "volume_above_measured_percent": 1.4}, {"method": "r²SCAN", "program": "our DFT code", "values": {"formation energy": -2.789, "cohesive energy": 5.97}, "volume_above_measured_percent": 0.0, "vCPU_hours": 0.33, "longest_run": "Our DFT code, r²SCAN single point with band energies (36 atoms, 30 k-points, bands at 82 k-points): 23 s on 16 vCPUs (Intel Xeon)"}, {"method": "r²SCAN", "program": "VASP 6.6.1", "values": {"formation energy": -2.791, "cohesive energy": 5.95}, "volume_above_measured_percent": -0.1}, {"method": "r²SCAN+D3", "program": "our DFT code", "values": {"formation energy": -2.815}, "volume_above_measured_percent": -1.0, "vCPU_hours": 0.41, "longest_run": "Our DFT code, r²SCAN+D3 single point (36 atoms, 120 k-points): 20 s on 16 vCPUs (Intel Xeon)"}, {"method": "r²SCAN+D4", "program": "our DFT code", "values": {"formation energy": -2.831}, "volume_above_measured_percent": -0.9, "vCPU_hours": 0.35, "longest_run": "Our DFT code, r²SCAN+D4 relaxation (36 atoms, 30 k-points, 6 steps): 13 s on 16 vCPUs (AMD EPYC)"}, {"method": "r²SCAN+rVV10", "program": "our DFT code", "values": {"formation energy": -2.835, "cohesive energy": 6.06}, "volume_above_measured_percent": -0.8, "vCPU_hours": 0.38, "longest_run": "Our DFT code, r²SCAN+rVV10 single point (36 atoms, 30 k-points, spin-polarised): 21 s on 16 vCPUs (Intel Xeon)"}, {"method": "SCAN", "program": "VASP 6.6.1", "values": {"formation energy": -2.826}, "volume_above_measured_percent": -0.7}], "hybrid functionals": [{"method": "B3LYP", "program": "our DFT code", "values": {"formation energy": -2.815}, "volume_above_measured_percent": 1.8, "vCPU_hours": 0.78, "longest_run": "Our DFT code, r²SCAN single point with band energies (36 atoms, 30 k-points, bands at 82 k-points): 60 s on 16 vCPUs (Intel Xeon)"}, {"method": "HSE06", "program": "our DFT code", "values": {"formation energy": -2.678}, "volume_above_measured_percent": 0.0, "vCPU_hours": 0.58, "longest_run": "Our DFT code, HSE06 relaxation (36 atoms, 12 k-points, 5 steps): 33 s on 16 vCPUs (Intel Xeon)"}, {"method": "HSE06+D3", "program": "our DFT code", "values": {"formation energy": -2.718}, "volume_above_measured_percent": -2.1, "vCPU_hours": 0.75, "longest_run": "Our DFT code, HSE06+D3 relaxation (36 atoms, 12 k-points, 6 steps): 61 s on 16 vCPUs (Intel Xeon)"}, {"method": "HSEsol", "program": "our DFT code", "values": {"formation energy": -2.767}, "volume_above_measured_percent": -1.8, "vCPU_hours": 1.9, "longest_run": "Our DFT code, HSEsol relaxation (36 atoms, 12 k-points, 5 steps): 5.5 min on 16 vCPUs (Intel Xeon)"}, {"method": "PBE0", "program": "our DFT code", "values": {"formation energy": -2.686}, "volume_above_measured_percent": 0.0, "vCPU_hours": 0.62, "longest_run": "Our DFT code, PBE0 relaxation (36 atoms, 12 k-points, 5 steps): 38 s on 16 vCPUs (Intel Xeon)"}, {"method": "r²SCAN0", "program": "our DFT code", "values": {"formation energy": -2.854}, "volume_above_measured_percent": -1.7, "vCPU_hours": 0.57, "longest_run": "Our DFT code, r²SCAN0 relaxation (36 atoms, 12 k-points, 6 steps): 38 s on 16 vCPUs (Intel Xeon)"}, {"method": "r²SCANh", "program": "our DFT code", "values": {"formation energy": -2.816}, "volume_above_measured_percent": -0.7, "vCPU_hours": 0.63, "longest_run": "Our DFT code, r²SCANh relaxation (36 atoms, 12 k-points, 5 steps): 50 s on 16 vCPUs (Intel Xeon)"}]}, "without_a_value": [{"methods": ["AM05 in VASP"], "why": "It ran, and gave no value of this that we count. Its report says: Elemental O couldn't be calculated in AM05, so there is no formation energy."}, {"methods": ["OFR2 in VASP"], "why": "Our set-up doesn't run it."}]}